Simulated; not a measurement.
{"formula": "Ni7Ge3", "space_group": "C2/m", "property": "optical response and colour of a metal", "method": {"name": "r²SCAN", "program": "dft", "known_error": "In our tests on 21 metals, its reflectance near 633 nm missed the measured one by 4 percentage points in the median, but by 19 to 28 in copper, TiN and AuAl₂, and in an earlier test by 38 in VN."}, "notes": ["The spectrum is that of independent particles, without local fields or spin–orbit coupling. The free electrons' damping isn't calculated, but taken as 0.1 eV. The transitions between bands are smeared by 0.1 eV, and their lifetimes, which would smooth peaks and dips, are left out.", "A reflectance is a flat surface's at normal incidence, and the colour is that of its mirror reflection in daylight. They and ε are means over polarisations. The film is free-standing and has that mean ε, and the sunlight is AM1.5G. The sphere is far smaller than the wavelength, and a value for a range is a mean over photon energy.", "The lowest plasmon is taken as the first energy at which ε₁ rises through zero with an ε₂ under 2, or under 5 if that zero is sharp. The strongest peak of energy loss can lie far higher. Over 8 eV ε₁ often grazes zero, so the plasmon can be many eV wide, and another zero could have counted. Its energy hasn't been tested against measurement."], "values": {"unscreened_plasma_energy_of_free_electrons_eV": 3.83, "least_unscreened_plasma_energy_over_polarisations_eV": 2.98, "polarisation_of_plasmon_and_onset": "in the direction in which the crystal conducts best", "lowest_plasmon_eV": 18.87, "interband_onset_eV": null, "reflectance_percent": {"450 nm": 49, "550 nm": 58, "633 nm": 61, "650 nm": 62}, "permittivity_at_633_nm": {"ε1": -7.1, "ε2": 20}, "interband_ε2": {"0.5 eV": 49, "0.75 eV": 50, "1 eV": 51, "1.25 eV": 40, "1.5 eV": 31, "2 eV": 19, "3 eV": 9.3, "5 eV": 10}, "plasmonic_quality_−ε1/ε2_at_633_nm": 0.36, "colour_CIELAB": {"L*": 80, "a*": 0, "b*": 8, "C*": 8}, "sunlight_absorbed_by_an_opaque_piece_percent": 39, "daylight_through_a_10_nm_film_percent": 27, "width_of_hyperbolic_range_eV": 0.0, "absorption_of_a_small_sphere_in_water_um2_per_um3": {"400 to 700 nm": 20, "700 to 1350 nm": 4.0}, "mean_interband_ε2_from_800_to_2500_nm": 44}, "structure": {"cell": {"a": 12.743, "b": 3.645, "c": 5.02, "beta": 103.56}, "sites": [["Ni", "2a", 0, 0, 0], ["Ni", "4i", 0.2036, 0, 0.6314], ["Ni", "4i", 0.3859, 0, 0.1515], ["Ni", "4i", 0.4113, 0, 0.6679], ["Ge", "2c", 0, 0, 0.5], ["Ge", "4i", 0.191, 0, 0.1514]], "relaxed_in": "r²SCAN", "starting_structure": "a calculated one from the Alexandria database"}, "ground_state": {"method": "r²SCAN", "program": "dft", "energy_above_hull_meV_per_atom": 38, "magnetic_order": "none"}, "notes_on_the_results": {"notes": ["The free electrons' plasma energy is 3.83 eV (4.7 nearly perpendicular to the bc plane, 3.6 along b and 3.0 at 7° from c). The plasmon is given for light polarised in the direction in which the crystal conducts best. That polarisation's ε₁ first rises through zero at 3.17 eV, but with an ε₂ of 8.9 that is too damped to count as a plasmon. The lowest zero that is sharp, or has little loss, is the plasmon at 18.87 eV.", "Up to 8 eV, the mean ε₂ of the transitions between bands has a local peak of 11 at 5.5 eV. For light polarised in the direction in which the crystal conducts best, the ε₂ of the transitions between bands is already over 1 at 0.3 eV, the lowest energy that is looked at, so no onset is given. A clear window, in which it stays under 1 just above the plasmon, is looked for only where the plasmon lies under 5 eV.", "At 633 nm, depending on the polarisation, the reflectance runs from 59 to 64%, a contrast of 5 points.", "The absorption of a small sphere of it in water has no strong, clear peak between 0.5 and 5 eV. The sphere's plasmon needs ε₁ near −3.5 and a small ε₂.", "From 0.39 eV to 1.39 eV, ε₁ is negative for one polarisation and positive for another, and that is the widest of several such stretches. But to count as hyperbolic it has to be larger in size than ε₂ in both, and no such range is 0.05 eV wide. Within that stretch it comes nearest at 1.01 eV, where ε is −21 + 57i at 28° from a and 16 + 46i at 14° from c."]}, "run_times": {"this_property": ["r²SCAN single point with independent-particle optics (10 atoms, 576 k-points, 73 empty bands): 18 min on 16 vCPUs (AMD EPYC)."]}}